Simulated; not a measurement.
{"formula": "CoSe2", "space_group": "P-3m1", "property": "optical response and colour of a metal", "method": {"name": "r²SCAN+rVV10", "program": "dft", "known_error": "In our tests on 21 metals, its reflectance near 633 nm missed the measured one by 4 percentage points in the median, but by 19 to 28 in copper, TiN and AuAl₂, and in an earlier test by 38 in VN."}, "notes": ["The spectrum is that of independent particles, without local fields or spin–orbit coupling. The free electrons' damping isn't calculated, but taken as 0.1 eV. The transitions between bands are smeared by 0.1 eV, and their lifetimes, which would smooth peaks and dips, are left out.", "A reflectance is a flat surface's at normal incidence, and the colour is that of its mirror reflection in daylight. They and ε are means over polarisations. The film is free-standing and has that mean ε, and the sunlight is AM1.5G. The sphere is far smaller than the wavelength, and a value for a range is a mean over photon energy.", "Local fields would change ε most for light polarised perpendicular to its layers.", "The lowest plasmon is taken as the first energy at which ε₁ rises through zero with an ε₂ under 2, or under 5 if that zero is sharp. The strongest peak of energy loss can lie far higher."], "caution": "The crystal's structure or ground state is in some doubt; see the notes after the results.", "structure": {"cell": {"a": 3.449, "c": 5.168}, "sites": [["Co", "1a", 0, 0, 0], ["Se", "2d", "1/3", "2/3", 0.2429]], "relaxed_in": "r²SCAN+rVV10", "starting_structure": "a calculated one from the Alexandria database"}, "values": {"unscreened_plasma_energy_of_free_electrons_eV": 4.36, "least_unscreened_plasma_energy_over_polarisations_eV": 3.2, "polarisation_of_plasmon_and_onset": "across c", "lowest_plasmon_eV": 6.35, "interband_onset_eV": null, "reflectance_percent": {"450 nm": 50, "550 nm": 47, "633 nm": 50, "650 nm": 49}, "permittivity_at_633_nm": {"ε1": 0.88, "ε2": 17}, "interband_ε2": {"0.5 eV": 31, "0.75 eV": 26, "1 eV": 28, "1.25 eV": 24, "1.5 eV": 18, "2 eV": 17, "3 eV": 11, "5 eV": 6.0}, "colour_CIELAB": {"L*": 75, "a*": 3, "b*": -1, "C*": 3}, "sunlight_absorbed_by_an_opaque_piece_percent": 45, "daylight_through_a_10_nm_film_percent": 29, "width_of_hyperbolic_range_eV": 0.0, "absorption_of_a_small_sphere_in_water_um2_per_um3": {"400 to 700 nm": 17, "700 to 1350 nm": 6.8}, "mean_interband_ε2_from_800_to_2500_nm": 25}, "ground_state": {"method": "r²SCAN+rVV10", "program": "dft", "energy_above_hull_meV_per_atom": 55, "magnetic_order": "none"}, "notes_on_the_results": {"notes": ["The free electrons' plasma energy is 4.36 eV (4.8 across c and 3.2 along c). The plasmon is given for light polarised across c, where the crystal conducts best. That polarisation's ε₁ first rises through zero at 1.66 eV, but with an ε₂ of 15 that is too damped to count as a plasmon. The lowest zero that is sharp, or has little loss, is the plasmon at 6.35 eV. By axis, the lowest plasmons are: 6.35 eV (a zero at 1.66 eV is too damped) across c and 5.53 eV (a zero at 0.61 eV is too damped) along c.", "Up to 8 eV, the mean ε₂ of the transitions between bands has local peaks of 6.2 at 5.9 eV and 3.5 at 7.0 eV. For light polarised across c, the ε₂ of the transitions between bands is already over 1 at 0.3 eV, the lowest energy that is looked at, so no onset is given. A clear window, in which it stays under 1 just above the plasmon, is looked for only where the plasmon lies under 5 eV.", "At 633 nm, by axis, ε is −0.20 + 19i across c and 3.0 + 15i along c. Depending on the polarisation, it reflects 53% across c and 46% along c, a contrast of 7 points.", "The absorption of a small sphere of it in water has no strong, clear peak between 0.5 and 5 eV, but rises to 75 μm² per μm³ by 5 eV. The sphere's plasmon needs ε₁ near −3.5 and a small ε₂.", "From 2.37 eV to 4.34 eV, ε₁ is negative for one polarisation and positive for another, and that is the widest of several such stretches. But to count as hyperbolic it has to be larger in size than ε₂ in both, and no such range is 0.05 eV wide. Within that stretch it comes nearest at 3.23 eV, where ε is −3.6 + 8.9i across c and 3.1 + 7.6i along c.", "The remaining notes are on the crystal's structure and ground state.", "The crystal lies 55 meV per atom above another structure of this formula, one from the Materials Project in space group Pnnm."]}, "run_times": {"this_property": ["r²SCAN+rVV10 single point with independent-particle optics (3 atoms, 1,521 k-points, 47 bands, k·p interpolation between the k-points): 44 s on 4 vCPUs (Intel Xeon)."]}}